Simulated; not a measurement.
{"formula": "BaSrGeO4", "space_group": "P2_12_12_1", "property": "Seebeck coefficient against doping and temperature", "of": {"carriers": "holes"}, "method": {"name": "Boltzmann equation at a constant relaxation time, on r²SCAN's bands with spin–orbit coupling", "program": "The DFT code and BoltzTraP2 26.3.1", "known_error": "In our only tests with gaps over 1 eV in r²SCAN, on three oxides and TiCoSb, whose gaps reach 2.2 eV, it fell short of all 14 measured coefficients, typically by a third. Our checks add no k-points between the lines that a note describes, so a value can occasionally be off by several times what they show, above all where many bands cross near an edge, as in a supercell."}, "notes": ["Each mass is that of one parabolic band with as many holes and the same conductivity or Seebeck coefficient.", "The values without an axis are for grains of all orientations side by side.", "While one sign of carrier conducts, the coefficient depends on how the relaxation time changes with energy, and not on its length. The second set of values has scattering in proportion to the density of states, which in doped crystals missed measurements by more, nearly always falling short, and sometimes had the wrong sign.", "Doping only moves the Fermi level in the static crystal's bands, which is crude at 10²¹ per cm³. Phonon drag and polarons are left out, and whether the crystal can be so doped or so heated isn't calculated.", "The remaining notes are on the crystal's structure and ground state.", "The gap in r²SCAN is typically 20 to 30% too narrow, by our tests."], "caution": "Some of these results are doubtful; see the notes after them.", "structure": {"cell": {"a": 5.917, "b": 7.406, "c": 10.024}, "sites": [["Ba", "4a", 0.0153, 0.0851, 0.419], ["Sr", "4a", 0.018, 0.2475, 0.7995], ["Ge", "4a", 0.0163, 0.5301, 0.4166], ["O", "4a", 0.0049, 0.4154, 0.5713], ["O", "4a", 0.0954, 0.7538, 0.4447], ["O", "4a", 0.2385, 0.4377, 0.3217], ["O", "4a", 0.2376, 0.9879, 0.169]], "relaxed_in": "r²SCAN", "starting_structure": "a guess, made by putting other elements into another crystal's structure, and relaxing or resizing it with learned potentials"}, "values": {"net_doping_per_cm3": [1e+18, 1e+19, 1e+20, 1e+21], "seebeck_coefficient_microvolt_per_K": {"300 K": [744, 546, 348, 156], "600 K": [815, 616, 418, 223], "900 K": [860, 662, 464, 267]}, "seebeck_coefficient_with_scattering_by_density_of_states_microvolt_per_K": {"300 K": [707, 509, 313, 127], "600 K": [779, 581, 382, 187], "900 K": [822, 624, 426, 229]}, "seebeck_coefficient_by_axis_microvolt_per_K": {"a": {"300 K": [737, 539, 341, 151], "600 K": [833, 635, 437, 247], "900 K": [893, 694, 496, 302]}, "b": {"300 K": [748, 549, 352, 158], "600 K": [802, 603, 405, 206], "900 K": [832, 634, 435, 236]}, "c": {"300 K": [738, 540, 344, 160], "600 K": [846, 647, 450, 260], "900 K": [908, 710, 512, 317]}}, "conductivity_over_relaxation_time_1e18_per_ohm_m_s": {"300 K": [0.0048, 0.048, 0.48, 4.4], "600 K": [0.0037, 0.037, 0.37, 3.4], "900 K": [0.0029, 0.029, 0.29, 2.8]}, "conductivity_over_relaxation_time_by_axis_1e18_per_ohm_m_s": {"a": {"300 K": [0.0042, 0.042, 0.42, 3.8], "600 K": [0.0033, 0.033, 0.33, 3.2], "900 K": [0.003, 0.03, 0.3, 2.9]}, "b": {"300 K": [0.0092, 0.092, 0.91, 8.7], "600 K": [0.0068, 0.068, 0.68, 6.3], "900 K": [0.0049, 0.049, 0.49, 4.6]}, "c": {"300 K": [0.001, 0.01, 0.1, 0.91], "600 K": [0.00085, 0.0085, 0.085, 0.82], "900 K": [0.00082, 0.0082, 0.082, 0.81]}}, "fermi_level_below_the_valence_band_top_eV": {"300 K": [-0.16, -0.1, -0.04, 0.03], "600 K": [-0.38, -0.26, -0.14, -0.02], "900 K": [-0.62, -0.45, -0.27, -0.08]}, "conductivity_mass_in_electron_masses": {"300 K": [5.8, 5.9, 5.9, 6.3], "600 K": [7.7, 7.7, 7.7, 8.2], "900 K": [9.7, 9.7, 9.8, 10]}, "seebeck_mass_in_electron_masses": {"300 K": [7.0, 7.0, 6.9, 6.5], "600 K": [6.0, 6.0, 6.0, 5.8], "900 K": [5.7, 5.7, 5.7, 5.6]}, "highest_power_factor_over_relaxation_time_1e10_W_per_m_K2_s": {"300 K": 11, "600 K": 17, "900 K": 20}, "doping_at_that_power_factor_per_cm3": {"300 K": 8e+20, "600 K": 1e+21, "900 K": 1e+21}, "seebeck_coefficient_at_that_power_factor_microvolt_per_K": {"300 K": 172, "600 K": 223, "900 K": 267}, "gap_of_these_bands_eV": 4.84}, "ground_state": {"method": "r²SCAN", "program": "dft", "energy_above_hull_meV_per_atom": 0, "magnetic_order": "none"}, "notes_on_the_results": {"notes": ["The holes are so heavy that they may hop rather than move in bands, which the calculation assumes.", "The bands have a gap of 4.84 eV, against a gap of 4.84 eV without spin–orbit coupling.", "Within 0.3 eV of their top, the valence bands have maxima at the zone-boundary point k = (0, 0, 0.5) (one valley), at the zone-boundary point k = (0, 0, 0.5) (one valley, 0.02 eV lower), at Γ (one valley, 0.12 eV lower), at Γ (one valley, shared by 3 bands, 0.17 eV lower) and further off at other points. Here k is in the reciprocal axes of the conventional cell. Valleys with a barrier of under 15 meV between them count as one. Where two bands cross, the interpolation can make the crossing look like a valley.", "The sums count the calculated bands' states within 1.2 eV of the band edges, with BoltzTraP2's limit on the Fermi function's argument (fd._FD_XMAX) set to 60. For the second set, our script finds the mean squared velocity at each energy in bins of 0.005 meV, on up to eight randomly shifted k-meshes.", "BoltzTraP2 interpolated the bands from 261 k-points that symmetry leaves distinct, and misses further points near the edges by about 1 meV. The crystal's lattice planes lie up to 10.0 Å apart, so each k-point near a band edge was put on a line of 12 across the zone, at right angles to those planes. As a check, the sums were repeated with lines of half as many, and with a Fourier series that is smoother from one line to the next, each time with other random shifts. That changes the given tables of Seebeck coefficients and conductivities by 3% or less, with a coefficient's size taken as at least 86 μV/K and at most 500.", "The highest power factor is sought among the dopings of 10¹⁷ to 10²¹ per cm³ that give the coefficient the carriers' own sign, and leave the Fermi level within 0.5 eV of the gap. At 600 and 900 K it is still rising at one of those limits."]}, "run_times": {"this_property": ["r²SCAN+SOC single point with band energies, 3 runs (28 atoms, 24 k-points): from 59 s (bands at 24 k-points) to 76 s (bands at 25 k-points) on 16 vCPUs, summing to 3.3 min.", "r²SCAN+SOC single point with band energies (28 atoms, 24 k-points, bands at 171 k-points): 16 min on 16 vCPUs (Intel Xeon).", "BoltzTraP2, band interpolation and Boltzmann transport, 3 runs (28 atoms, 60 bands): from 46 s (172 irreducible k-points) to 59 s (261 irreducible k-points) on 4 vCPUs (AMD EPYC), summing to 2.7 min.", "BoltzTraP2, band interpolation and search for valleys (28 atoms, 60 bands, 96 irreducible k-points): 3 s on 4 vCPUs (Intel Xeon).", "Together these used 5.3 vCPU-hours."]}}